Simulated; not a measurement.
{"formula": "Ba2RuH6", "space_group": "Fm-3m", "property": "Mössbauer parameters", "of": {"nucleus": "99Ru"}, "method": {"name": "r²SCAN", "program": "dft", "known_error": "In our tests its isomer shifts missed 11 measured ones by 0.06 mm/s on average, of a range of 1.9."}, "notes": ["The parameters are for atoms at rest. Velocities are for the γ ray of 89.4 keV.", "The isomer shift is against Ru metal, from the density at the nucleus by a straight line that is fitted to the measured shifts of 11 sites. Four of those are complex ions, which we calculated in salts of our own choice.", "The remaining notes are on the crystal's structure and ground state.", "The gap in r²SCAN is typically 20 to 30% too narrow, by our tests."], "structure": {"cell": {"a": 8.031}, "sites": [["Ba", "8c", 0.25, 0.25, 0.25], ["Ru", "4a", 0, 0, 0], ["H", "24e", 0.2151, 0, 0]], "relaxed_in": "r²SCAN", "starting_structure": "a calculated one from the Materials Project"}, "values": {"sites": {"Ru": {"isomer_shift_mm_per_s": -0.22, "quadrupole_coupling_mm_per_s": 0}}}, "ground_state": {"method": "r²SCAN", "program": "dft", "energy_above_hull_meV_per_atom": 0, "magnetic_order": "none"}, "notes_on_the_results": {"notes": ["By Löwdin's projections, Ru's d orbitals hold 7.48 electrons. These counts move charge from anions to cations, so they compare only between sites with like neighbours, and to about 0.03 electron."]}, "run_times": {"this_property": ["r²SCAN single point with electric field gradients (9 atoms, 7×7×7 k-mesh): 4 s on 4 vCPUs (AMD EPYC).", "r²SCAN single point (9 atoms, 7×7×7 k-mesh): 5 s on 4 vCPUs (AMD EPYC).", "Together these used 36 vCPU-seconds."]}}